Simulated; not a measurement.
{"formula": "Fe2Pt6Au", "space_group": "C2/m", "property": "electric field gradients and quadrupole couplings", "method": {"name": "r²SCAN", "program": "dft", "known_error": "These runs use the DFT code's usual PAW data, as the ground state did."}, "notes": ["The gradients are for atoms at rest. Vzz is the tensor's principal value of largest size. A coupling is the size of eQVzz/h, for the isotope's tabulated quadrupole moment Q (Stone, IAEA, INDC(NDS)-0833, 2021). A site's number counts its element's sites in the structure's order.", "Spin–orbit coupling is left out, which can move the gradients at and beside Pt and Au. In our tests it moved some heavy elements' by next to nothing, and Bi's in Bi₂Se₃ by over half.", "The gradients are those of the magnetic state, whose order, uneven filling of the orbitals or slight distortion can give a site a gradient or an asymmetry that the structure's symmetry forbids. Where it makes a site's atoms differ, the largest is given. An NQR line leaves out the hyperfine field of that order, which would split it.", "The remaining notes are on the crystal's structure and ground state.", "r²SCAN puts the magnetic metals Cr, Fe and Co too low in energy beside many of their compounds, so one that has been made can seem unstable, most of all where that element is among its competing phases.", "r²SCAN can give a metal moments that are too large, or that the real one lacks, and can choose the wrong order."], "caution": "Some of these results are doubtful; see the notes after them.", "structure": {"cell": {"a": 8.754, "b": 3.918, "c": 8.285, "beta": 108.23}, "sites": [["Fe", "4i", 0.325, 0, 0.7712], ["Pt", "4i", 0.0017, 0, 0.6691], ["Pt", "4i", 0.3305, 0, 0.446], ["Pt", "4i", 0.3328, 0, 0.1116], ["Au", "2a", 0, 0, 0]], "relaxed_in": "r²SCAN", "starting_structure": "a calculated one from the Alexandria database"}, "values": {"sites": {"Fe": {"Vzz_1e21_V_per_m2": -1.58, "asymmetry": 0.03}, "Pt1": {"Vzz_1e21_V_per_m2": 3.9, "asymmetry": 0.53}, "Pt2": {"Vzz_1e21_V_per_m2": -3.26, "asymmetry": 0.67}, "Pt3": {"Vzz_1e21_V_per_m2": 3.68, "asymmetry": 0.27}, "Au": {"Vzz_1e21_V_per_m2": -12.1, "asymmetry": 0.15, "Vzz_axis": "at 43° to its shortest bond (to Pt)", "isotope": "197Au", "quadrupole_coupling_size_MHz": 161, "highest_NQR_line_MHz": 80.6}}}, "ground_state": {"method": "r²SCAN", "program": "dft", "energy_above_hull_meV_per_atom": 77, "magnetic_order": "ferromagnetic"}, "notes_on_the_results": {"notes": ["By Löwdin's projections in the DFT code, Au's d orbitals hold 9.66 electrons, and dxy + dx²−y² − (dxz + dyz)/2 − dz² is +0.01, with z along the axis of Vzz. These counts move charge from anions to cations, so they compare only between sites with like neighbours, and to about 0.03 electron. A positive imbalance makes Vzz more positive, but uneven p orbitals, which aren't counted, often outweigh it.", "The gradient at Pt1, Pt2 and Pt3 is what is left of large parts that cancel.", "The gradient at Au is less sure than the known error says. Those of linear gold(I) were 11 to 38% too small, and those of square-planar gold(III) up to 1.9 mm/s off, most of all where the measured one is near zero.", "At Fe, Pt1, Pt2 and Pt3, a coarser mesh of k-points may change the gradient by up to a quarter, or by 0.04 × 10²¹ V/m² where it is small.", "We haven't compared a gradient at Pt1, Pt2 and Pt3 with measurement, so the known error doesn't cover it."]}, "run_times": {"this_property": ["r²SCAN single point with electric field gradients (9 atoms, 3,456 k-points, spin-polarised): 7.9 min on 16 vCPUs (Intel Xeon).", "r²SCAN single point with electric field gradients on a coarser k-mesh as a check (9 atoms, 1,512 k-points, spin-polarised): 2.4 min on 16 vCPUs (Intel Xeon).", "r²SCAN single point (9 atoms, 675 k-points, spin-polarised): 52 s on 16 vCPUs (AMD EPYC).", "Together these used 3.0 vCPU-hours."]}}